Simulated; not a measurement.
{"formula": "Ca2In3Si2", "space_group": "C2/m", "property": "plasma frequency and Fermi velocity", "method": {"name": "r²SCAN", "program": "The DFT code and BoltzTraP2 26.3.1", "known_error": "In our tests on 28 metals, its plasma frequencies missed the measured ones by 13% in the median and were mostly too high, most of all in the magnets Fe and FeSn, at 1.7 and 2.6 times the measured."}, "notes": ["BoltzTraP2 interpolated the bands from 396 irreducible k-points. The sums over the Fermi surface are at 300 K, without spin–orbit coupling. The plasma frequency is Drude's, unscreened. All electrons are taken to have one mean free path λ, which isn't calculated. Correlations that make electrons heavier are left out."], "structure": {"cell": {"a": 10.844, "b": 4.355, "c": 7.187, "beta": 101.82}, "sites": [["Ca", "4i", 0.3766, 0, 0.6645], ["In", "2a", 0, 0, 0], ["In", "4i", 0.3098, 0, 0.1515], ["Si", "4i", 0.0894, 0, 0.6218]], "relaxed_in": "r²SCAN", "starting_structure": "a calculated one from the Alexandria database"}, "values": {"plasma_frequency_eV": 4.73, "rms_fermi_velocity_1e5_m_per_s": 7.88, "resistivity_times_mean_free_path_1e-16_ohm_m2": 18.2, "lowest_plasma_frequency_eV": 3.88, "highest_plasma_frequency_eV": 5.15, "resistivity_times_mean_free_path_along_best_axis_1e-16_ohm_m2": 15.3, "resistivity_times_mean_free_path_along_worst_axis_1e-16_ohm_m2": 26.1}, "ground_state": {"method": "r²SCAN", "program": "dft", "energy_above_hull_meV_per_atom": 116, "magnetic_order": "none"}, "notes_on_the_results": {"notes": ["The plasma frequency is 5.15 eV along b, 5.07 at 2° from the normal to the bc plane and 3.88 at 2° from c, with a root mean square of 4.73. On their own k-mesh, these sums have 0.33 states per eV and atom at the Fermi level.", "The resistivity times λ is 15.3 × 10⁻¹⁶ Ω m² along b, 16.5 at 3° from the normal to the bc plane and 26.1 at 3° from c, with a harmonic mean of 18.2."]}, "run_times": {"this_property": ["r²SCAN single point with band energies, 3 runs (7 atoms, 288 k-points): from 7 s (bands at 164 k-points) to 33 s (bands at 396 k-points) on 16 vCPUs, summing to 60 s.", "BoltzTraP2, band interpolation and Boltzmann transport, 2 runs (7 atoms): 8 s (4 bands, 164 irreducible k-points) and 8 s (5 bands, 396 irreducible k-points) on 4 vCPUs (AMD EPYC).", "Together these used 17 vCPU-minutes."]}}